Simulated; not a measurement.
{"material": "A free film of polar orthorhombic (Pca2₁) ZrO2 with (010) faces, 6 layers of cations thick, at its crystal's own lattice, with 1 × (HF taken up) on each face of the cell", "series": ["A free film of polar orthorhombic (Pca2₁) ZrO2 with (010) faces, 6 layers of cations thick, at its crystal's own lattice, with both faces ended alike. What changes is the ending.", "A free film of a compound in the phase polar orthorhombic (Pca2₁) with (010) faces, 6 layers of cations thick, at its crystal's own lattice, with 1 × (HF taken up) on each face of the cell. What changes is the compound.", "A free film of ZrO2 with faces that come from the fluorite cube's {100}, 6 layers of cations thick, at its crystal's own lattice, with 1 × (HF taken up) on each face of the cell. What changes is the phase and its face.", "A free film of polar orthorhombic (Pca2₁) ZrO2 with (010) faces, 6 layers of cations thick, at its crystal's own lattice, with n × (HF taken up) on each face of the cell. What changes is the number n."], "method": "Plane-wave PAW DFT in VASP 6.6.1, with static nuclei and a 600 eV cutoff, on a neutral periodic film of Zr12O24F2H2 with 14 Å of vacuum and a dipole correction. It was cut from the crystal's r²SCAN+rVV10 structure (indexed on a cell of 5.273, 5.062 and 5.085 Å at 90.0°, 90.0° and 90.0°), with a face of 5.085 × 5.273 Å at 90.0°. Energies are on a 2×2 k-mesh that is shifted off Γ. Levels are on a 2×2 one with Γ, which can miss a band's edge, and so are HSE06's energies, as differences from r²SCAN+rVV10's. One-shot HSE06 is HSE06's energy and levels on r²SCAN+rVV10's orbitals, without self-consistency. There is no vibrational energy, substrate or electrode. The learned potential PET-MAD, with an electrostatic term of ours, relaxed 434 arrangements of a face on 1 cut of the crystal, with the inside held, and then 48 whole films. It also relaxed 2 starts made from the forms that like films take at another thickness or strain, in a smaller cell or in a like compound. With steps from PET-MAD, r²SCAN+rVV10 relaxed 3 structures, and this is the lowest that keeps the phase. The others ended +0.06 and +0.08 eV from it. No larger cell was searched, and no other phase unless this film or a like one fell into it. Every atom was free, with no symmetry. The other functionals' values are single points on that structure and on its crystal's. By our own marks, a film keeps its phase if at most a twentieth of its middle layers' bonds break, as few are new, and as vectors they lie within 0.35 Å of the crystal's on average. A bond that moves by over 1.2 Å counts as broken.", "known_errors": ["We have no measured energy for this sort of ending.", "The crystals' ionisation energies in HSE06, one-shot or self-consistent, against 9 from photoemission on oxides and GaN: 7% off on average (our mark is 10%), and 3 are too large in size; the changes between them are 71% off (mark 50%), and 24 of 27 go the right way. This missed our marks.", "A search with twice the effort, from another seed, found a lower form, by over 0.02 J/m², in 3 of 34 films with an ending or moved ions that keep their phase. The largest gain was 0.09 J/m², or 8% of their mean surface energy.", "The records give the forms so found, but a film with no such start may have missed as much.", "With hydrogen on the faces, the levels depend on which of several nearly tied arrangements is lowest. In 33 of our first 94 watered films with several forms, those within 0.1 eV of each other differed by over 0.5 eV in the vacuum's step, and by up to 1.9 eV, or 30% of an ionisation energy.", "In PBEsol, Quantum ESPRESSO's energies for each area differ from VASP's by 1.1% on average, in 82 of our bare films.", "On average over the 319 of our bare ZrO2 films that had both, one-shot HSE06 differs from self-consistent HSE06 by 0.2% in the energy for each area, +0.05 eV (+0.6%) in the ionisation energy and +0.12 eV (+2.4%) in the gap."], "doubts": ["Some of these results are doubtful; see the notes after them."], "thickness_at_the_crystal's_density_nm": 1.52, "r²SCAN+rVV10_phase": "Of the 40 bonds that its middle has as cut, it has broken 0, and it has made 0 new. As vectors they lie 0.05 Å from the crystal's. The coordination there is 6.8. So it keeps its phase.", "energies": {"about": "The film's energy over that of its crystal and the gases, for the area of its two faces, so it's their mean. The cell takes up 2 HF, as free molecules at 0 K.", "surface_energy_J_per_m2": {"r²SCAN+rVV10": 0.648, "r²SCAN": 0.479, "PBEsol": 0.424, "LDA": 0.442, "one-shot HSE06": 0.449, "HSE06": 0.444, "spread_as_percent_of_the_main_value": 35}, "the_compound's_usual_phase": "monoclinic (P2₁/c)", "the_film's_energy_over_that_phase's_crystal_and_the_gases_meV_per_cation": {"r²SCAN+rVV10": 215.5, "r²SCAN": 183.4, "PBEsol": 170.6, "LDA": 163.3, "one-shot HSE06": 187.5, "HSE06": 186.6}, "its_own_crystal's_part_of_that_meV_per_cation": {"r²SCAN+rVV10": 34.8, "r²SCAN": 50.0, "PBEsol": 52.3, "LDA": 40.1, "one-shot HSE06": 62.4, "HSE06": 62.7}, "coverage": "3.73 × (HF taken up) per nm²", "energy_of_the_change_from_the_bare_film_eV": {"for": "each (HF taken up)", "r²SCAN+rVV10": -2.418, "r²SCAN": -2.316, "PBEsol": -2.15, "LDA": -2.489, "one-shot HSE06": -2.175, "HSE06": -2.177, "methods_agree_on_the_sign": "yes"}}, "r²SCAN+rVV10_stress": {"about": "The film's stress beyond its crystal's, as the mean of its two faces. It's positive where a face would shrink, and x is along the cell's first axis.", "surface_stress_N_per_m": {"xx": -2.54, "yy": 0.64, "xy": 0.01}}, "r²SCAN+rVV10_polarisation": {"cations'_mean_shift_against_the_anions_along_x_y_and_the_normal_A": {"in_the_crystal": [-0.289, 0.0, 0.0], "in_the_film's_middle": [-0.304, 0.0, 0.0]}, "about_that_shift": "The film's is the crystal's, plus the mean change in each middle cation's offset from the centre of the 8 anions that are its nearest in the unstrained crystal.", "that_shift_in_the_middle_along_the_crystal's_as_percent_of_it": 105}, "levels_eV": {"the_top's_vacuum_over_the_bottom's": {"r²SCAN+rVV10": 0.0, "r²SCAN": 0.0, "PBEsol": 0.0, "LDA": -0.01, "HSE06": 0.0}, "about_the_edges": "Against the vacuum beside each face. The film's own edges are its last filled and first empty levels, wherever in the film they lie. The crystal's edges are those of the bulk, placed by the mean potential at the middle layers' cations, so they leave out surface states and confinement.", "the_film's_own_edges": {"r²SCAN+rVV10": {"top": {"ionisation_energy": 8.16, "electron_affinity": 3.75}, "bottom": {"ionisation_energy": 8.17, "electron_affinity": 3.76}, "gap": 4.41}, "one-shot HSE06": {"top": {"ionisation_energy": 8.94, "electron_affinity": 3.29}, "bottom": {"ionisation_energy": 8.95, "electron_affinity": 3.29}, "gap": 5.66}, "HSE06": {"top": {"ionisation_energy": 8.98, "electron_affinity": 3.43}, "bottom": {"ionisation_energy": 8.99, "electron_affinity": 3.44}, "gap": 5.55}}, "the_crystal's_edges": {"r²SCAN+rVV10": {"top": {"ionisation_energy": 8.19, "electron_affinity": 3.81}, "bottom": {"ionisation_energy": 8.2, "electron_affinity": 3.82}, "gap": 4.38}, "one-shot HSE06": {"top": {"ionisation_energy": 8.94, "electron_affinity": 3.33}, "bottom": {"ionisation_energy": 8.95, "electron_affinity": 3.34}, "gap": 5.61}, "HSE06": {"top": {"ionisation_energy": 9.02, "electron_affinity": 3.51}, "bottom": {"ionisation_energy": 9.03, "electron_affinity": 3.52}, "gap": 5.51}}, "change_in_the_crystal's_ionisation_energy_from_the_bare_film_as_the_faces'_mean": {"r²SCAN+rVV10": 0.55, "one-shot HSE06": 0.55, "HSE06": 0.61, "methods_agree_on_the_sign": "yes"}}, "r²SCAN+rVV10_structure": {"about": "Coordinations are Hoppe's effective ones, with their weighted bond lengths. An anion's charge is Bader's, with its hydrogens'. A face's anions are those down to 1.2 Å under its outer layer of cations.", "space_group_within_0.05_A": "P2_1", "its_cut_leaves_two_like_faces": true, "the_crystal": {"coordination": 6.8, "bond_A": 2.148, "bader_charge_e": 2.68, "anions": ["4 O on 3 cations at 2.12 Å, -1.33 e", "4 O on 4 cations at 2.19 Å, -1.35 e"]}, "layers_of_cations_from_the_top": {"coordination": [5.9, 6.8, 6.8, 6.8, 6.8, 5.9], "bond_A": [2.099, 2.149, 2.152, 2.152, 2.149, 2.099], "bader_charge_e": [2.66, 2.67, 2.68, 2.68, 2.67, 2.66]}, "spacings_between_them_A": [2.325, 2.711, 2.344, 2.711, 2.324], "their_changes_from_the_crystal's_percent": [-1.4, 0.3, -0.6, 0.3, -1.5], "each_face's_anions_and_any_foreign_ones_inside": {"top": ["1 F on 1 cation at 1.97 Å, -0.74 e", "1 O on 2 cations at 1.97 Å, -1.21 e", "2 O on 4 cations at 2.21 Å, -1.37 e", "1 OH on 2 cations at 2.12 Å, -0.65 e"], "bottom": ["1 F on 1 cation at 1.97 Å, -0.74 e", "1 O on 2 cations at 1.97 Å, -1.21 e", "2 O on 4 cations at 2.21 Å, -1.37 e", "1 OH on 2 cations at 2.12 Å, -0.65 e"]}, "cell_A": [[5.085, 0.0, 0.0], [0.0, 5.273, 0.0], [0.0, 0.0, 29.7]], "fractional_positions": {"F": "0.7851 0.1785 0.7649; 0.2814 0.8255 0.2351", "H": "0.8205 0.5108 0.7640; 0.3192 0.4945 0.2361", "O": "0.8991 0.6370 0.7443; 0.3998 0.8069 0.7423; 0.4829 0.2628 0.6802; 0.9807 0.2333 0.6769; 0.9836 0.7562 0.6634; 0.4846 0.7454 0.6587; 0.1097 0.3771 0.5982; 0.6042 0.1326 0.5981; 0.1081 0.8746 0.5725; 0.6139 0.6281 0.5712; 0.9893 0.2382 0.5073; 0.4895 0.2664 0.5068; 0.9895 0.7393 0.4931; 0.4893 0.7675 0.4926; 0.1136 0.3775 0.4287; 0.6080 0.1311 0.4275; 0.1040 0.8730 0.4019; 0.6094 0.6285 0.4017; 0.9844 0.2600 0.3412; 0.4833 0.2493 0.3366; 0.4802 0.7722 0.3230; 0.9822 0.7425 0.3199; 0.8987 0.1981 0.2577; 0.3984 0.3679 0.2556", "Zr": "0.7174 0.9535 0.7133; 0.2324 0.5484 0.7047; 0.2324 0.0376 0.6308; 0.7366 0.4615 0.6306; 0.7382 0.9683 0.5395; 0.2405 0.5358 0.5393; 0.7405 0.4700 0.4606; 0.2381 0.0374 0.4604; 0.2362 0.5441 0.3694; 0.7320 0.9679 0.3691; 0.7319 0.4569 0.2953; 0.2167 0.0518 0.2867"}}, "notes_on_the_results": {"doubts": ["The bare film that its change counts from is only metastable, 0.37 J/m² over one that has left the phase, in r²SCAN+rVV10."]}, "run_times": ["a crystal's r²SCAN+rVV10 relaxation in VASP, with steps from PET-MAD, 2 runs (12 atoms): 274 to 1,361 s each on 16 vCPUs (AMD EPYC).", "a search of the faces with the learned potential PET-MAD, 5 runs (36 to 40 atoms): 137 to 364 s each on 16 vCPUs (AMD EPYC, Intel Xeon).", "a film's r²SCAN+rVV10 relaxation in VASP, with steps from PET-MAD, 8 runs (36 to 40 atoms): 322 to 1,282 s each on 16 vCPUs (AMD EPYC, Intel Xeon).", "relaxations with the learned potential PET-MAD, 10 runs (36 to 40 atoms): 21 to 85 s each on 8 vCPUs (AMD EPYC, Intel Xeon).", "a film's single points in VASP, in r²SCAN+rVV10, r²SCAN, PBEsol and the LDA, with Bader's charges by critic2, 2 runs (36 to 40 atoms): 526 to 562 s each on 16 vCPUs (AMD EPYC).", "a film's one-shot HSE06 single point in VASP, after one in r²SCAN+rVV10, 2 runs (36 to 40 atoms): 342 to 395 s each on 16 vCPUs (AMD EPYC, Intel Xeon).", "a film's HSE06 single point in VASP, after one in r²SCAN+rVV10, 2 runs (36 to 40 atoms): 1,712 to 3,723 s each on 32 vCPUs (AMD EPYC).", "a crystal's single points in VASP, in r²SCAN+rVV10, r²SCAN, PBEsol and the LDA, with Bader's charges by critic2 (12 atoms): 230 s on 8 vCPUs (AMD EPYC).", "a crystal's one-shot HSE06 single point in VASP, after one in r²SCAN+rVV10, 3 runs (12 atoms): 86 to 197 s each on 8 vCPUs (AMD EPYC).", "a crystal's HSE06 single point in VASP, after one in r²SCAN+rVV10 (12 atoms): 710 s on 16 vCPUs (Intel Xeon).", "a crystal's single points in VASP, in r²SCAN+rVV10, r²SCAN, PBEsol and the LDA, with Bader's charges by critic2, 2 runs (12 atoms): 179 to 240 s each on 16 vCPUs (AMD EPYC).", "a crystal's HSE06 single point in VASP, after one in r²SCAN+rVV10, 2 runs (12 atoms): 1,148 to 1,197 s each on 32 vCPUs (AMD EPYC).", "a molecule's r²SCAN+rVV10 relaxation in VASP, and its single points in the other functionals (2 atoms): 496 s on 16 vCPUs (AMD EPYC)."]}